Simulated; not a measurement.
{"series": "2 F at the O vacancy of amorphous SiO₂ in a stack of orthorhombic Hf₀.₅Zr₀.₅O₂(100) on amorphous SiO₂, by its depth at interface 1, orthorhombic Hf₀.₅Zr₀.₅O₂(100) under amorphous SiO₂", "what_changes": "its depth, and with it the local bonds and strain, which differ from site to site", "about": "These values are gathered from the members' own records, and the series may have further members that aren't given here. A pair of members is compared in the methods that have both. The methods disagree on it if two put it in opposite orders, each by more than any stated margin, and it's otherwise too close to tell if one is within that margin. Signs are counted likewise. A percentage is null where the mean size is within the margin. Agreement between methods doesn't show that they're right.", "quantities": [{"quantity": "the binding energy against the free atoms or radicals, in eV, with the Fermi level at mid-gap in orthorhombic Hf₀.₅Zr₀.₅O₂", "methods_and_checks": ["Plane-wave PAW DFT, with waves that fade out about a cutoff of 510 eV and end at 561, the one k-point (¼, ¼, ¼) and 0.01 eV of Gaussian smearing. The meta-GGA r²SCAN and the screened hybrid HSE06 each relaxed all the atoms, at a fixed lattice. The learned potential PET-MAD proposed the forms. Each defect is in its lowest held charge, and a group such as OH is whole unless a note says otherwise. A layer's band edges are calculated apart, in the same functional on a k-mesh, and lined up by the potential at its inner atoms. They are the bulk material's, and lack a thin layer's confinement, though a monolayer's are those of the lone sheet. A crystal's have r²SCAN's shift from spin–orbit coupling, which nothing else has, and a glass's lie in the tails of its bands. Against 10 measured activation energies of H₂'s reaction with dangling bonds and of the H's loss, with zero-point terms, HSE06 was 0.35 eV off on average (16% of their size). That missed our marks, but beat predicting no change between like cases. The others' mean misses were: HISS 0.36 eV (17%), r²SCAN 0.39 eV (18%). At the Si and Ge of a channel, its barriers counted from H₂ in the gas were on average 0.33 eV too low (21%), and its energies to free an H atom 0.48 eV too high (18%). Some of the measured barriers count from H₂ dissolved in the oxide, which could move that first error by 0.1 eV (6%) either way. Those are all in Si, SiGe, SiC or SiO₂, and no other material's, passivant's or step's energy was checked. r²SCAN's anharmonic X–H stretches were on average 2.6% from 12 measured ones, some of them on free surfaces. That failed our check, as it did no better between like cases than predicting no change. Against 10 measured levels of dangling bonds at Si and SiC under SiO₂, HSE06 was 0.58 eV off on average (28% of the gap). That failed our check, as it did no better between like cases than predicting no change. On Si its +1/0 levels were on average 0.31 eV too low (28%), and its 0/−1 levels 0.13 eV too high (12%). On SiC those of a C adatom over a second-layer C, which may not be the measured centre, were 2.01 eV too high (62%). Against 46 measured levels of main-group defects in bulk crystals, placed in the middle of such stacks' channels, HSE06 gave a value for 43, and was 0.13 eV off on average (7% of the gap). That missed our marks, but beat predicting no change between like cases. Against 24 measured levels of transition metals placed likewise, HSE06 was 0.18 eV off on average (13% of the gap). That passed our check. Against 9 measured levels in insulators, which are less surely assigned, HSE06 gave a value for 7, and was 0.54 eV off on average (8% of the insulator's calculated gap), mostly too low. That missed our marks, but beat predicting no change between like cases. Against 36 measured valence offsets at insulators, HSE06 was 0.73 eV off on average (36% of their size), mostly too low. That missed our marks, but beat predicting no change between like cases. HSE06's isotropic hyperfine couplings were a median of 22% from 9 measured ones. That missed our marks, but beat predicting no change between like cases."], "members": [{"member": "at a depth of -0.3 Å (O233, which was bonded to one Hf, one Si and one Zr)", "note": "At mid-gap HSE06 has the charge +2 when bare, and 0 with the passivant. With the passivant: In HSE06's charge +2 every held start rebonded, so that the defect left the site at which it was made, or spread into the glass. A level to a charge that stayed includes that rearrangement, which needn't be undone when the carrier returns. With the passivant: In HSE06's charge +2 the stack's own anions have bonded to each other (O121–O243), which takes two holes. A level that makes such a bond may be the stack's own, and the search reaches it beside only some defects.", "HSE06": 8.29, "HISS": 8.2, "r²SCAN": 9.37}, {"member": "at a depth of 1.9 Å (O254, which was bonded to two Si)", "note": "Bare: In HSE06's charge +2 every held start rebonded, so that the defect left the site at which it was made, or spread into the glass. A level to a charge that stayed includes that rearrangement, which needn't be undone when the carrier returns. Bare: In r²SCAN charge +2 lies 0.37 eV lower, by its relaxation alone, once the defect has moved to a site nearby, which isn't counted here. Bare: In charge +2 the atoms ended in different forms in HSE06 and r²SCAN, so part of their difference is one of structure.", "HSE06": 8.96, "HISS": 9.3, "r²SCAN": 9.43}, {"member": "at a depth of 5.7 Å (O149, which was bonded to two Si)", "note": "At mid-gap HSE06 has the charge +2 when bare, and 0 with the passivant. Bare: In HSE06 these atoms have left their sites in the clean stack, by up to 2.1 Å: in charge +2 and +1, O196. The energies and levels of such a charge include that rearrangement. Bare: In HSE06's charge +2 and +1 the stack has rebonded well beyond the defect, and an atom over 5 Å away has moved by over 1 Å. Its energy and levels include that rearrangement.", "HSE06": 10.88, "HISS": 10.84, "r²SCAN": 11.78}], "agreement": {"margin": 0.05, "all methods": {"on_each_member's_sign": {"agree": 3, "disagree": 0}, "on_each_pair's_order": {"agree": 3, "disagree": 0}}, "HISS against HSE06": {"on_each_member's_sign": {"agree": 3, "disagree": 0}, "on_each_pair's_order": {"agree": 3, "disagree": 0}, "mean_difference": 0.07, "mean_absolute_difference_as_percent_of_the_mean_size": 1.7, "mean_absolute_difference_in_changes_between_members_as_percent_of_their_mean_size": 16.6}, "r²SCAN against HSE06": {"on_each_member's_sign": {"agree": 3, "disagree": 0}, "on_each_pair's_order": {"agree": 3, "disagree": 0}, "mean_difference": 0.817, "mean_absolute_difference_as_percent_of_the_mean_size": 8.7, "mean_absolute_difference_in_changes_between_members_as_percent_of_their_mean_size": 23.6}}}, {"quantity": "the energy that passivation takes up, in eV, with atoms exchanged with their elements and the Fermi level at mid-gap in orthorhombic Hf₀.₅Zr₀.₅O₂", "methods_and_checks": ["Plane-wave PAW DFT, with waves that fade out about a cutoff of 510 eV and end at 561, the one k-point (¼, ¼, ¼) and 0.01 eV of Gaussian smearing. The meta-GGA r²SCAN and the screened hybrid HSE06 each relaxed all the atoms, at a fixed lattice. The learned potential PET-MAD proposed the forms. Each defect is in its lowest held charge, and a group such as OH is whole unless a note says otherwise. A layer's band edges are calculated apart, in the same functional on a k-mesh, and lined up by the potential at its inner atoms. They are the bulk material's, and lack a thin layer's confinement, though a monolayer's are those of the lone sheet. A crystal's have r²SCAN's shift from spin–orbit coupling, which nothing else has, and a glass's lie in the tails of its bands. Against 10 measured activation energies of H₂'s reaction with dangling bonds and of the H's loss, with zero-point terms, HSE06 was 0.35 eV off on average (16% of their size). That missed our marks, but beat predicting no change between like cases. The others' mean misses were: HISS 0.36 eV (17%), r²SCAN 0.39 eV (18%). At the Si and Ge of a channel, its barriers counted from H₂ in the gas were on average 0.33 eV too low (21%), and its energies to free an H atom 0.48 eV too high (18%). Some of the measured barriers count from H₂ dissolved in the oxide, which could move that first error by 0.1 eV (6%) either way. Those are all in Si, SiGe, SiC or SiO₂, and no other material's, passivant's or step's energy was checked. r²SCAN's anharmonic X–H stretches were on average 2.6% from 12 measured ones, some of them on free surfaces. That failed our check, as it did no better between like cases than predicting no change. Against 10 measured levels of dangling bonds at Si and SiC under SiO₂, HSE06 was 0.58 eV off on average (28% of the gap). That failed our check, as it did no better between like cases than predicting no change. On Si its +1/0 levels were on average 0.31 eV too low (28%), and its 0/−1 levels 0.13 eV too high (12%). On SiC those of a C adatom over a second-layer C, which may not be the measured centre, were 2.01 eV too high (62%). Against 46 measured levels of main-group defects in bulk crystals, placed in the middle of such stacks' channels, HSE06 gave a value for 43, and was 0.13 eV off on average (7% of the gap). That missed our marks, but beat predicting no change between like cases. Against 24 measured levels of transition metals placed likewise, HSE06 was 0.18 eV off on average (13% of the gap). That passed our check. Against 9 measured levels in insulators, which are less surely assigned, HSE06 gave a value for 7, and was 0.54 eV off on average (8% of the insulator's calculated gap), mostly too low. That missed our marks, but beat predicting no change between like cases. Against 36 measured valence offsets at insulators, HSE06 was 0.73 eV off on average (36% of their size), mostly too low. That missed our marks, but beat predicting no change between like cases. HSE06's isotropic hyperfine couplings were a median of 22% from 9 measured ones. That missed our marks, but beat predicting no change between like cases."], "members": [{"member": "at a depth of -0.3 Å (O233, which was bonded to one Hf, one Si and one Zr)", "note": "At mid-gap HSE06 has the charge +2 when bare, and 0 with the passivant. With the passivant: In HSE06's charge +2 every held start rebonded, so that the defect left the site at which it was made, or spread into the glass. A level to a charge that stayed includes that rearrangement, which needn't be undone when the carrier returns. With the passivant: In HSE06's charge +2 the stack's own anions have bonded to each other (O121–O243), which takes two holes. A level that makes such a bond may be the stack's own, and the search reaches it beside only some defects.", "HSE06": -6.73, "HISS": -6.9, "r²SCAN": -7.66}, {"member": "at a depth of 1.9 Å (O254, which was bonded to two Si)", "note": "Bare: In HSE06's charge +2 every held start rebonded, so that the defect left the site at which it was made, or spread into the glass. A level to a charge that stayed includes that rearrangement, which needn't be undone when the carrier returns. Bare: In r²SCAN charge +2 lies 0.37 eV lower, by its relaxation alone, once the defect has moved to a site nearby, which isn't counted here. Bare: In charge +2 the atoms ended in different forms in HSE06 and r²SCAN, so part of their difference is one of structure.", "HSE06": -7.4, "HISS": -8.0, "r²SCAN": -7.72}, {"member": "at a depth of 5.7 Å (O149, which was bonded to two Si)", "note": "At mid-gap HSE06 has the charge +2 when bare, and 0 with the passivant. Bare: In HSE06 these atoms have left their sites in the clean stack, by up to 2.1 Å: in charge +2 and +1, O196. The energies and levels of such a charge include that rearrangement. Bare: In HSE06's charge +2 and +1 the stack has rebonded well beyond the defect, and an atom over 5 Å away has moved by over 1 Å. Its energy and levels include that rearrangement.", "HSE06": -9.32, "HISS": -9.55, "r²SCAN": -10.07}], "agreement": {"margin": 0.05, "all methods": {"on_each_member's_sign": {"agree": 3, "disagree": 0}, "on_each_pair's_order": {"agree": 3, "disagree": 0}}, "HISS against HSE06": {"on_each_member's_sign": {"agree": 3, "disagree": 0}, "on_each_pair's_order": {"agree": 3, "disagree": 0}, "mean_difference": -0.333, "mean_absolute_difference_as_percent_of_the_mean_size": 4.3, "mean_absolute_difference_in_changes_between_members_as_percent_of_their_mean_size": 16.6}, "r²SCAN against HSE06": {"on_each_member's_sign": {"agree": 3, "disagree": 0}, "on_each_pair's_order": {"agree": 3, "disagree": 0}, "mean_difference": -0.667, "mean_absolute_difference_as_percent_of_the_mean_size": 8.5, "mean_absolute_difference_in_changes_between_members_as_percent_of_their_mean_size": 23.6}}}]}